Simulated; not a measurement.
{"formula": "La6BiAs2P3", "space_group": "C2/m", "property": "band gap", "method": {"name": "HSE06, without phonons or spin–orbit coupling, but for the values that name the coupling", "program": "dft", "known_error": "In our tests HSE06 closed several narrow gaps, of up to 0.3 eV, and an optical one of 0.75 eV. A zero can also be false where the real crystal has a lower symmetry."}, "structure": {"cell": {"a": 19.075, "b": 4.364, "c": 8.772, "beta": 103.36}, "sites": [["La", "4i", 0.1666, 0, 0.5859], ["La", "4i", 0.1732, 0, 0.0844], ["La", "4i", 0.4991, 0, 0.2671], ["Bi", "2a", 0, 0, 0], ["As", "4i", 0.3326, 0, 0.665], ["P", "2c", 0, 0, 0.5], ["P", "4i", 0.3337, 0, 0.1684]], "relaxed_in": "r²SCAN+rVV10", "starting_structure": "a calculated one from the Alexandria database"}, "values": {"band_gap_eV": 0.0, "band_gap_with_spin_orbit_eV": 0.0}, "ground_state": {"method": "r²SCAN+rVV10", "program": "dft", "energy_above_hull_meV_per_atom": 30, "band_gap_eV": 0.0, "band_gap_with_spin_orbit_eV": 0.0, "magnetic_order": "none"}, "notes_on_the_results": {"notes": ["The valence and conduction bands overlap, by at least 0.33 eV.", "When HSE06 is made self-consistent with spin–orbit coupling, any gap is still under 0.05 eV.", "The remaining notes are on the crystal's structure and ground state.", "Spin–orbit coupling takes the ground state's density of states at the Fermi level from 0.05 to 0.08 per eV per atom."]}, "run_times": {"this_property": ["HSE06 single point with band energies (12 atoms, 36 k-points, bands at 2 k-points): 42 s on 16 vCPUs (AMD EPYC).", "HSE06+SOC single point (12 atoms, 36 k-points): 3.2 min on 16 vCPUs (AMD EPYC).", "Together these used 62 vCPU-minutes."]}}